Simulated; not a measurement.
{"formula": "Sr2Pt4SnBi3", "space_group": "P-4m2", "property": "relaxed structure and formation energy", "method": {"name": "r²SCAN+rVV10", "program": "dft"}, "notes": ["A learned potential took the relaxation's first steps, and DFT finished it. No distortion of lower symmetry was looked for, except any that an order of spins or orbitals brings, so the crystal may be unstable against one.", "The values with spin–orbit coupling rest on a further run, with no atom moved. All the others leave it out. In our tests on four compounds of Pb, formation energies lay 0.12 eV per atom below measured enthalpies on average without the coupling, and 0.03 below with it.", "The hull is built from a list of measured and predicted phases of these elements, in the same method. Most of those were relaxed by a learned potential and then loosely by DFT, which in a few left the potential's cell as it was.", "In our tests the cohesive energies of 22 transition metals missed by 0.4 eV per atom on average, and a compound carries its elements' errors in proportion.", "Without spin–orbit coupling, which lowers free atoms of Tl, Pb, Bi and Po, the cohesive energy is too high.", "The states at the Fermi level are averaged over about 0.1 eV.", "A label such as Pt1 counts that element's sites, in the structure's order.", "Our list of phases has no other structure of this formula, so none was compared."], "values": {"formation_energy_eV_per_atom": -0.639, "energy_above_hull_meV_per_atom": 66, "cohesive_energy_eV_per_atom": 4.59, "band_gap_eV": 0.0, "states_at_fermi_level_per_eV_per_atom": 0.55, "unenhanced_sommerfeld_coefficient_mJ_per_K2_per_mol_of_atoms": 1.3, "density_g_per_cm3": 11.44, "volume_Å3_per_atom": 24.69, "magnetic_order": "none", "formation_energy_with_spin_orbit_eV_per_atom": -0.558, "band_gap_with_spin_orbit_eV": 0.0, "states_at_fermi_level_with_spin_orbit_per_eV_per_atom": 0.56, "dimensions_of_bonding": 3, "is_polar": false, "nearest_neighbours_Å": {"Pt–Bi": 2.71, "Pt–Sn": 2.72, "Sr–Pt": 3.51}, "neighbours": {"Sr": "8 Pt (4 at 3.51 and 4 at 3.72 Å), 6 Bi (4 at 3.61 and 2 at 3.68 Å) and 2 Sn at 3.68 Å [1 more Bi at 3.90 Å]", "Pt1 and Pt2": "4 Bi at 2.76 Å, 4 Pt at 3.40 Å and 4 Sr at 3.51 Å", "Pt3": "3 Bi (1 at 2.71 and 2 at 2.72 Å), 2 Sn at 2.72 Å and 4 Sr at 3.72 Å", "Sn": "4 Pt at 2.72 Å, 4 Bi at 3.40 Å and 4 Sr at 3.68 Å", "Bi1": "4 Pt at 2.72 Å, 4 Sn at 3.40 Å and 4 Sr at 3.68 Å", "Bi2": "5 Pt (1 at 2.71 and 4 at 2.76 Å) and 4 Sr at 3.61 Å [1 more Sr at 3.90 Å]"}, "lowest_mixture_of_other_formulas": [{"formula": "SrPtBi", "space_group": "Pnma", "share_of_atoms": 0.5, "formation_energy_eV_per_atom": -0.868, "structure_is_from": "Alexandria"}, {"formula": "PtBi2", "space_group": "Pbca", "share_of_atoms": 0.2, "formation_energy_eV_per_atom": -0.274, "structure_is_from": "the Materials Project"}, {"formula": "PtSn", "space_group": "P6_3/mmc", "share_of_atoms": 0.2, "formation_energy_eV_per_atom": -0.615, "structure_is_from": "the Materials Project"}, {"formula": "SrPt2", "space_group": "Fd-3m", "share_of_atoms": 0.1, "formation_energy_eV_per_atom": -0.928, "structure_is_from": "the Materials Project"}], "energy_above_that_mixture_meV_per_atom": 66}, "structure": {"cell": {"a": 4.812, "c": 10.664}, "sites": [["Sr", "2g", 0, 0.5, 0.2391], ["Pt", "1a", 0, 0, 0], ["Pt", "1b", 0.5, 0.5, 0], ["Pt", "2g", 0, 0.5, 0.6199], ["Sn", "1c", 0.5, 0.5, 0.5], ["Bi", "1d", 0, 0, 0.5], ["Bi", "2g", 0, 0.5, 0.8738]], "relaxed_in": "r²SCAN+rVV10", "before_relaxation": {"source": "a calculated one from the Alexandria database", "space_group": "P-4m2", "cell": {"a": 4.873, "c": 10.843}, "sites": [["Sr", "2g", 0, 0.5, 0.2353], ["Pt", "1a", 0, 0, 0], ["Pt", "1b", 0.5, 0.5, 0], ["Pt", "2g", 0, 0.5, 0.6213], ["Sn", "1c", 0.5, 0.5, 0.5], ["Bi", "1d", 0, 0, 0.5], ["Bi", "2g", 0, 0.5, 0.8739]]}}, "notes_on_the_results": {"notes": ["The formation energy is relative to fcc Sr (ferromagnetic in r²SCAN+rVV10, unlike the real metal; the moments lower that metal by about 8 meV per Sr atom), fcc Pt, grey Sn and rhombohedral Bi.", "No lower state came from starting with parallel or opposed spins."], "on_the_method": {"known_error": "On compounds with a large volume per atom in our tests, it missed measured formation enthalpies by 0.06 eV per atom and volumes by 1.7% on average. Its competing phases and elements may have used any of our builds. Put on one zero, their energies agreed within 0.13 meV per atom in nine of ten, but about one magnetic run in fifty ended in another state."}}, "run_times": {"relaxation_and_ground_state": ["The learned potential PET-MAD, first guess at the structure, which DFT may not use (10 atoms): 12 s on 4 vCPUs (Intel Xeon).", "r²SCAN+rVV10 single point, 9 runs (10 atoms): from 6 s (128 k-points, light settings) to 26 s (128 k-points, spin-polarised, light settings) on 4 vCPUs, summing to 2.4 min.", "r²SCAN+rVV10 single point, 2 runs (20 atoms, 64 k-points, spin-polarised, light settings): 12 to 19 s each on 16 vCPUs (AMD EPYC).", "r²SCAN+rVV10 relaxation (10 atoms, 144 k-points, 5 steps): 13 s on 16 vCPUs (AMD EPYC).", "r²SCAN+rVV10 single point with band energies (10 atoms, 192 k-points, bands at 93 k-points): 14 s on 16 vCPUs (AMD EPYC).", "r²SCAN+rVV10 single point with density of states (10 atoms, 72 k-points, 576-point k-mesh for the density of states): 10 s on 16 vCPUs (AMD EPYC).", "r²SCAN+rVV10+SOC single point with density of states (10 atoms, 72 k-points, 576-point k-mesh for the density of states): 22 s on 16 vCPUs (AMD EPYC).", "Together these used 35 vCPU-minutes."]}}